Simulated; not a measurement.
{"formula": "ZnWO4", "space_group": "P2/c", "property": "sound speeds, the Debye temperature, and rough estimates of the thermal conductivity", "method": {"name": "Christoffel's equation for sound, starting from the crystal as relaxed in PBEsol", "program": "dft", "run_in": "PBEsol", "by_quantity": ["Debye temperature, longitudinal speed of sound, transverse speed of sound: PBEsol, from the elastic constants"], "in_general": "The elastic constants, from strained cells in the ground state's own method, give the speeds and the Debye temperature. Cahill's model gives the conductivity of a glass, and Slack's formula a rough one for the crystal, with no scattering calculated and the anharmonicity guessed from Poisson's ratio. In our test on 51 measured crystals, with r²SCAN's elastic constants, Slack's was typically off by a factor of 2.6, either way. The ground state's own program gives the stresses. Our own scripts fit the elastic constants to them, and apply the published formulas."}, "values": {"longitudinal_sound_speed_of_a_polycrystal_in_km/s": 5.37, "shear_sound_speed_of_a_polycrystal_in_km/s": 2.62, "Debye_mean_of_the_sound_speeds_in_km/s": 2.91, "highest_sound_speed_in_any_direction_in_km/s": 6.1, "lowest_sound_speed_in_any_direction_in_km/s": 1.86, "acoustic_impedance_of_a_polycrystal_in_MRayl": 42.7, "Debye_temperature_from_the_elastic_constants_in_K": 391, "least_lattice_thermal_conductivity_at_300_K_by_Cahill's_model_in_W/(m_K)": 1.05, "lattice_thermal_conductivity_at_300_K_by_Slack's_formula_in_W/(m_K)": 3.0}, "structure": {"cell": {"a": 4.665, "b": 5.715, "c": 4.908, "beta": 90.59}, "sites": [["Zn", "2e", 0, 0.1779, 0.25], ["W", "2f", 0.5, 0.6814, 0.25], ["O", "4g", 0.2426, 0.1239, 0.597], ["O", "4g", 0.283, 0.3943, 0.0652]], "relaxed_in": "PBEsol", "starting_structure": "a measured one from the Crystallography Open Database"}, "notes_on_the_results": {"notes": ["Sound, from the elastic constants by the DFT code's PBEsol: in a polycrystal 5.37 km/s lengthwise and 2.62 in shear, from a bulk modulus of 157 GPa, a shear modulus of 54.4 GPa and a density of 7.95 g/cm³. Its acoustic impedance is 42.7 MRayl.", "The three waves' speeds in km/s are 5.42, 2.94 and 1.87 along a; 5.14, 2.90 and 1.86 along b; 6.03, 2.95 and 2.90 along c. Over all directions they range from 1.86 to 6.10.", "Debye temperature: 391 K, from a mean speed of 2.91 km/s, which is over the single crystal's directions and weights the slowest waves most.", "Cahill's model gives 1.05 W/(m K) at 300 K for the conductivity that its lattice would have as a glass, which is roughly the least that it could have.", "Slack's formula gives 3 W/(m K) at 300 K, for 12 atoms in the primitive cell and a Grüneisen parameter of 2.09, which is only guessed from Poisson's ratio, 0.34. No scattering of phonons was calculated."]}, "run_times": {"this_calculation": ["PBEsol relaxation in a fixed cell for the elastic constants, 5 runs (12 atoms, 144 k-points): from 5 s (1 step) to 53 s (6 steps) on 4 vCPUs (Intel Xeon), summing to 2.4 min.", "PBEsol relaxation in a fixed cell for the elastic constants, 4 runs (12 atoms, 144 k-points): from 16 s (7 steps) to 78 s (8 steps) on 16 vCPUs (Intel Xeon), summing to 2.2 min.", "Together these used 44 vCPU-minutes."]}}